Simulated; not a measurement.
{"formula": "CsBiSeS", "space_group": "R3m", "property": "relaxed structure and formation energy", "method": {"name": "r²SCAN+rVV10", "program": "dft"}, "notes": ["A learned potential took the relaxation's first steps, and DFT finished it. No distortion of lower symmetry was looked for, except any that an order of spins or orbitals brings, so the crystal may be unstable against one.", "The values with spin–orbit coupling rest on a further run, with no atom moved. All the others leave it out. In our tests on four compounds of Pb, formation energies lay 0.12 eV per atom below measured enthalpies on average without the coupling, and 0.03 below with it.", "The hull is built from a list of measured and predicted phases of these elements, in the same method. Most of those were relaxed by a learned potential and then loosely by DFT, which in a few left the potential's cell as it was.", "Without spin–orbit coupling, which lowers free atoms of Tl, Pb, Bi and Po, the cohesive energy is too high.", "The formation energy is relative to bcc Cs, rhombohedral Bi, trigonal Se and orthorhombic S₈.", "Our list of phases has no other structure of this formula, so none was compared.", "Without spin–orbit coupling, the gap in r²SCAN+rVV10 of a compound of Pb, Bi or Po can be far wider than the real one, as it is in PbTe and Bi₂Te₃.", "With spin–orbit coupling a gap in r²SCAN+rVV10 is usually too narrow, so it needn't be nearer the real one than the gap without."], "values": {"formation_energy_eV_per_atom": -0.914, "energy_above_hull_meV_per_atom": 15, "cohesive_energy_eV_per_atom": 3.19, "band_gap_eV": 1.48, "gap_is_direct": false, "least_direct_gap_eV": 1.79, "density_g_per_cm3": 5.92, "volume_Å3_per_atom": 31.78, "magnetic_order": "none", "formation_energy_with_spin_orbit_eV_per_atom": -0.833, "band_gap_with_spin_orbit_eV": 0.98, "least_direct_gap_with_spin_orbit_eV": 1.3, "dimensions_of_bonding": 3, "is_polar": true, "nearest_neighbours_Å": {"Bi–S": 2.87, "Bi–Se": 2.95, "Cs–S": 3.48}, "neighbours": {"Cs": "3 S at 3.48 Å and 3 Se at 3.55 Å [CsS₃Se₃ trigonal prism]", "Bi": "3 S at 2.87 Å and 3 Se at 2.95 Å [BiS₃Se₃ octahedron, angles 87 to 94°]", "Se": "3 Bi at 2.95 Å and 3 Cs at 3.55 Å", "S": "3 Bi at 2.87 Å and 3 Cs at 3.48 Å"}, "lowest_mixture_of_other_formulas": [{"formula": "CsBiS2", "space_group": "R-3m", "share_of_atoms": 0.5, "formation_energy_eV_per_atom": -0.935, "structure_is_by_analogy": true}, {"formula": "CsBiSe2", "space_group": "R-3m", "share_of_atoms": 0.5, "formation_energy_eV_per_atom": -0.924, "structure_is_by_analogy": true}], "energy_above_that_mixture_meV_per_atom": 15}, "structure": {"cell": {"a": 4.21, "c": 24.851}, "sites": [["Cs", "3a", 0, 0, 0], ["Bi", "3a", 0, 0, 0.1622], ["Se", "3a", 0, 0, 0.5625], ["S", "3a", 0, 0, 0.7671]], "relaxed_in": "r²SCAN+rVV10", "before_relaxation": {"source": "a calculated one from the Alexandria database", "space_group": "R3m", "cell": {"a": 4.287, "c": 25.006}, "sites": [["Cs", "3a", 0, 0, 0], ["Bi", "3a", 0, 0, 0.1621], ["Se", "3a", 0, 0, 0.5618], ["S", "3a", 0, 0, 0.7678]]}}, "notes_on_the_results": {"notes": ["Through its 3 Se and 3 S, Bi shares edges with 6 Bi. That count leaves out Cs.", "No moments survive from a start with parallel spins.", "The band gap is indirect, from a point near k = (0.29, 0.36, 1) to the zone-boundary point k = (0, 0, 1.5). The least direct gap lies at the zone-boundary point k = (0, 0, 1.5). Here k is in the reciprocal axes of the conventional cell."], "on_the_method": {"known_error": "On compounds with a large volume per atom in our tests, it missed measured formation enthalpies by 0.06 eV per atom and volumes by 1.7% on average. Its competing phases and elements may have used any of our builds. Put on one zero, their energies agreed within 0.13 meV per atom in nine of ten, but about one magnetic run in fifty ended in another state."}}, "run_times": {"relaxation_and_ground_state": ["The learned potential PET-MAD, first guess at the structure, which DFT may not use (4 atoms): 12 s on 4 vCPUs (AMD EPYC).", "r²SCAN+rVV10 single point, 3 runs (4 atoms): from 6 s (50 k-points) to 11 s (392 k-points) on 4 vCPUs (Intel Xeon), summing to 26 s.", "r²SCAN+rVV10 relaxation (4 atoms, 81 k-points, 6 steps): 12 s on 4 vCPUs (Intel Xeon).", "r²SCAN+rVV10 single point with band energies, 2 runs (4 atoms, 100 k-points): 10 s (bands at 33 k-points) and 16 s (bands at 51 k-points) on 4 vCPUs (Intel Xeon).", "r²SCAN+rVV10+SOC single point with band energies (4 atoms, 50 k-points, bands at 10 k-points): 12 s on 4 vCPUs (Intel Xeon).", "r²SCAN+rVV10+SOC single point with band energies (4 atoms, 50 k-points, with a search for the band edges over many further k-points): 6 s on 16 vCPUs (Intel Xeon).", "Together these used 7.5 vCPU-minutes."]}}